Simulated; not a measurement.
{"formula": "RaAl2Si2O8", "space_group": "P-3", "property": "electric field gradients and quadrupole couplings", "method": {"name": "r²SCAN", "program": "dft", "known_error": "In our tests on 74 crystals, 83 quadrupole couplings of various elements lay typically 10% from the measured ones, and within 25% four times in five, though small ones can be far off."}, "notes": ["The gradients are for atoms at rest. Vzz is the tensor's principal value of largest size. A coupling is the size of eQVzz/h, for the isotope's tabulated quadrupole moment Q (Stone, IAEA, INDC(NDS)-0833, 2021). A site's number counts its element's sites in the structure's order.", "We haven't compared a gradient at Ra with measurement, so the known error doesn't cover it.", "The values leave out spin–orbit coupling.", "The remaining notes are on the crystal's structure and ground state.", "Nearly all the compounds of Ra from which the hull is built are copies of like elements' compounds, so a missing competing phase is likelier than usual.", "The gap in r²SCAN is typically 20 to 30% too narrow, by our tests."], "structure": {"cell": {"a": 5.35, "c": 7.894}, "sites": [["Ra", "1a", 0, 0, 0], ["Al", "2d", "1/3", "2/3", 0.297], ["Si", "2d", "1/3", "2/3", 0.7141], ["O", "2d", "1/3", "2/3", 0.5128], ["O", "6g", 0.0108, 0.4579, 0.7908]], "relaxed_in": "r²SCAN", "starting_structure": "a guess, made by putting other elements into another crystal's structure, with its cell estimated from like compounds, by learned potentials and a fit to DFT's volumes"}, "values": {"sites": {"Ra": {"Vzz_1e21_V_per_m2": 11.6, "asymmetry": 0.0}, "Al": {"Vzz_1e21_V_per_m2": -0.8, "asymmetry": 0.0, "Vzz_axis": "along c (towards a neighbouring O)", "isotope": "27Al", "quadrupole_coupling_size_MHz": 2.84, "highest_NQR_line_MHz": 0.853}, "Si": {"Vzz_1e21_V_per_m2": -0.88, "asymmetry": 0.0}, "O1": {"Vzz_1e21_V_per_m2": 7.2, "asymmetry": 0.0, "isotope": "17O", "quadrupole_coupling_size_MHz": 4.46, "highest_NQR_line_MHz": 1.34}, "O2": {"Vzz_1e21_V_per_m2": 5.17, "asymmetry": 0.24, "isotope": "17O", "quadrupole_coupling_size_MHz": 3.2, "highest_NQR_line_MHz": 0.95}}}, "ground_state": {"method": "r²SCAN", "program": "dft", "energy_above_hull_meV_per_atom": 0, "magnetic_order": "none"}, "notes_on_the_results": {"notes": ["By Löwdin's projections, Al's p orbital along the axis of Vzz holds 0.39 electrons, and the two across it 0.38 each on average. These counts move charge from anions to cations, so they compare only between sites with like neighbours, and to about 0.03 electron. In our tests an imbalance of under 0.2 electron followed the gradient poorly."]}, "run_times": {"this_property": ["r²SCAN single point with electric field gradients (13 atoms, 192 k-points): 17 s on 4 vCPUs (Intel Xeon).", "r²SCAN single point (13 atoms, 192 k-points): 36 s on 4 vCPUs (Intel Xeon).", "Together these used 3.5 vCPU-minutes."]}}